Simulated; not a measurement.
{"series": "One O atom in each repeat of the asymmetric 52.2° boundary (3 -4 0)/(2 -11 10) (Σ75) of Mo (bcc)", "what_changes": "its site, of which the three lowest are chosen and the rest sampled", "about": "These values are gathered from the members' own records, and the series may have further members that aren't given here. A pair of members is compared in the methods that have both. The methods disagree on it if two put it in opposite orders, each by more than any stated margin, and it's otherwise too close to tell if one is within that margin. Signs are counted likewise. A percentage is null where the mean size is within the margin. Agreement between methods doesn't show that they're right.", "quantities": [{"quantity": "the added specific resistance at 300 K, in fΩ m²", "methods_and_checks": ["Plane-wave DFT, of one flat boundary in a small repeat, which r²SCAN relaxed from learned potentials' proposals. Clean, it has about 0.94 fΩ m² in r²SCAN. A resistance is from the Landauer transmission, and leaves out the perfect crystals' ballistic one. We found no usable measurement of what a known amount of an impurity adds to a boundary's resistance. On elemental metals' clean boundaries this method missed its lab check, as in earlier studies, since real polycrystals resisted up to several times as much. These energies haven't been compared with measurements."], "members": [{"member": "number 1 of a learned potential's 142 sites", "r²SCAN": 0.013, "PBEsol": 0.013, "LAK": 0.01}, {"member": "number 2 of a learned potential's 142 sites", "r²SCAN": 0.015, "PBEsol": 0.014, "LAK": 0.016}, {"member": "number 3 of a learned potential's 142 sites", "r²SCAN": 0.023, "PBEsol": 0.022, "LAK": 0.024}, {"member": "number 11 of a learned potential's 142 sites", "r²SCAN": 0.063, "PBEsol": 0.056, "LAK": 0.068}, {"member": "number 27 of a learned potential's 142 sites", "note": "The host has changed its form, which the added resistance includes. With the guests taken out again, r²SCAN relaxes it to 0.44 eV a repeat above the clean form, where it has 0.969 fΩ m² against the clean form's 0.945.", "r²SCAN": 0.061, "PBEsol": 0.053, "LAK": 0.068}, {"member": "number 42 of a learned potential's 142 sites", "r²SCAN": 0.042, "PBEsol": 0.04, "LAK": 0.041}, {"member": "number 58 of a learned potential's 142 sites", "note": "The guest moved by 1.0 Å from the potential's site, and may now be at another of this series.", "r²SCAN": 0.021, "PBEsol": 0.019, "LAK": 0.022}, {"member": "number 73 of a learned potential's 142 sites", "r²SCAN": 0.052, "PBEsol": 0.047, "LAK": 0.055}, {"member": "number 88 of a learned potential's 142 sites", "r²SCAN": 0.041, "PBEsol": 0.038, "LAK": 0.043}, {"member": "number 104 of a learned potential's 142 sites", "r²SCAN": 0.049, "PBEsol": 0.04, "LAK": 0.057}, {"member": "number 119 of a learned potential's 142 sites", "r²SCAN": 0.029, "PBEsol": 0.028, "LAK": 0.03}, {"member": "number 135 of a learned potential's 142 sites", "r²SCAN": 0.045, "PBEsol": 0.042, "LAK": 0.044}], "agreement": {"margin": 0.01, "all methods": {"on_each_member's_sign": {"agree": 11, "disagree": 0, "too_close_to_tell": 1}, "on_each_pair's_order": {"agree": 44, "disagree": 0, "too_close_to_tell": 22}}, "PBEsol against r²SCAN": {"on_each_member's_sign": {"agree": 12, "disagree": 0}, "on_each_pair's_order": {"agree": 44, "disagree": 0, "too_close_to_tell": 22}, "mean_difference": -0.0035, "mean_absolute_difference_as_percent_of_the_mean_size": 9.3, "mean_absolute_difference_in_changes_between_members_as_percent_of_their_mean_size": 16.8}, "LAK against r²SCAN": {"on_each_member's_sign": {"agree": 11, "disagree": 0, "too_close_to_tell": 1}, "on_each_pair's_order": {"agree": 47, "disagree": 0, "too_close_to_tell": 19}, "mean_difference": 0.002, "mean_absolute_difference_as_percent_of_the_mean_size": 7.5, "mean_absolute_difference_in_changes_between_members_as_percent_of_their_mean_size": 18.2}}}, {"quantity": "the segregation energy from the bulk, in eV for each guest, which favours the boundary if negative", "methods_and_checks": ["Plane-wave DFT, of one flat boundary in a small repeat, which r²SCAN relaxed from learned potentials' proposals. Clean, it has about 0.94 fΩ m² in r²SCAN. A resistance is from the Landauer transmission, and leaves out the perfect crystals' ballistic one. We found no usable measurement of what a known amount of an impurity adds to a boundary's resistance. On elemental metals' clean boundaries this method missed its lab check, as in earlier studies, since real polycrystals resisted up to several times as much. These energies haven't been compared with measurements."], "members": [{"member": "number 1 of a learned potential's 142 sites", "r²SCAN": -2.89, "PBEsol": -2.85, "RPBE": -2.71}, {"member": "number 2 of a learned potential's 142 sites", "r²SCAN": -2.61, "PBEsol": -2.59, "RPBE": -2.46}, {"member": "number 3 of a learned potential's 142 sites", "r²SCAN": -2.74, "PBEsol": -2.7, "RPBE": -2.63}, {"member": "number 11 of a learned potential's 142 sites", "r²SCAN": -2.22, "PBEsol": -2.18, "RPBE": -2.11}, {"member": "number 27 of a learned potential's 142 sites", "note": "The host has changed its form, which the added resistance includes. With the guests taken out again, r²SCAN relaxes it to 0.44 eV a repeat above the clean form, where it has 0.969 fΩ m² against the clean form's 0.945.", "r²SCAN": -2.54, "PBEsol": -2.52, "RPBE": -2.38}, {"member": "number 42 of a learned potential's 142 sites", "r²SCAN": -1.79, "PBEsol": -1.83, "RPBE": -1.73}, {"member": "number 58 of a learned potential's 142 sites", "note": "The guest moved by 1.0 Å from the potential's site, and may now be at another of this series.", "r²SCAN": -2.24, "PBEsol": -2.23, "RPBE": -2.12}, {"member": "number 73 of a learned potential's 142 sites", "r²SCAN": -1.44, "PBEsol": -1.44, "RPBE": -1.38}, {"member": "number 88 of a learned potential's 142 sites", "r²SCAN": -0.99, "PBEsol": -0.93, "RPBE": -0.93}, {"member": "number 104 of a learned potential's 142 sites", "r²SCAN": -0.95, "PBEsol": -0.95, "RPBE": -0.92}, {"member": "number 119 of a learned potential's 142 sites", "r²SCAN": -0.77, "PBEsol": -0.87, "RPBE": -0.83}, {"member": "number 135 of a learned potential's 142 sites", "r²SCAN": -0.05, "PBEsol": -0.08, "RPBE": -0.1}], "agreement": {"margin": 0.1, "all methods": {"on_each_member's_sign": {"agree": 11, "disagree": 0, "too_close_to_tell": 1}, "on_each_pair's_order": {"agree": 60, "disagree": 0, "too_close_to_tell": 6}}, "PBEsol against r²SCAN": {"on_each_member's_sign": {"agree": 11, "disagree": 0, "too_close_to_tell": 1}, "on_each_pair's_order": {"agree": 61, "disagree": 0, "too_close_to_tell": 5}, "mean_difference": 0.005, "mean_absolute_difference_as_percent_of_the_mean_size": 1.9, "mean_absolute_difference_in_changes_between_members_as_percent_of_their_mean_size": 4.6}, "RPBE against r²SCAN": {"on_each_member's_sign": {"agree": 11, "disagree": 0, "too_close_to_tell": 1}, "on_each_pair's_order": {"agree": 60, "disagree": 0, "too_close_to_tell": 6}, "mean_difference": 0.0775, "mean_absolute_difference_as_percent_of_the_mean_size": 5.4, "mean_absolute_difference_in_changes_between_members_as_percent_of_their_mean_size": 8.2}}}]}